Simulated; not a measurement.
{"formula": "Nb3O8", "space_group": "Pmma", "property": "magnetic moments under pressure", "method": {"name": "r²SCAN, from cells of slightly less and more volume with the shape and atoms relaxed, at 0 K", "program": "dft", "known_error": "In our tests of r²SCAN on three strongly magnetic metals, the net moment's fall with pressure was within 12% of the measured one in two of them, but three times too small in YFe₂, and in 29 crystals whose d ln m/d ln V was 1 or more, another meta-GGA found no magnetic order in half, and typically differed by a factor of two in the rest."}, "notes": ["The remaining notes are on the crystal's structure and ground state.", "r²SCAN can give a metal moments that are too large, or that the real one lacks, and can choose the wrong order."], "caution": "Some of these results are doubtful; see the notes after them.", "structure": {"cell": {"a": 16.884, "b": 3.88, "c": 9.056}, "sites": [["Nb", "2e", 0.25, 0, 0.06], ["Nb", "2e", 0.25, 0, 0.6887], ["Nb", "4i", 0.059, 0, 0.8173], ["Nb", "4i", 0.1292, 0, 0.4008], ["O", "2a", 0, 0, 0], ["O", "2e", 0.25, 0, 0.4614], ["O", "2f", 0.25, 0.5, 0.0425], ["O", "2f", 0.25, 0.5, 0.6976], ["O", "4i", 0.0217, 0, 0.3299], ["O", "4i", 0.1326, 0, 0.6233], ["O", "4i", 0.1681, 0, 0.2018], ["O", "4i", 0.1749, 0, 0.8787], ["O", "4j", 0.066, 0.5, 0.8206], ["O", "4j", 0.1257, 0.5, 0.4169]], "relaxed_in": "r²SCAN", "starting_structure": "a guess, made by putting other elements into another crystal's structure, and relaxing or resizing it with learned potentials"}, "values": {"log_moment_slope_with_log_volume": null, "hydrostatic_bulk_modulus_GPa": null}, "ground_state": {"method": "r²SCAN", "program": "dft", "energy_above_hull_meV_per_atom": 113, "magnetic_order": "ferromagnetic", "kind_of_order_is_decided_in_this_method": false}, "notes_on_the_results": {"notes": ["Under pressure the structure rearranges, with atoms moving by up to 0.18 Å, so the numbers that follow may be far off, and don't count as results. With 2% less and more volume (steps of 0.02 in ln V), and the shape and atoms relaxed, in the same magnetic order, the pressure changes by +3.16 and −3.45 GPa, which is a bulk modulus of 165 GPa. Each 1% of volume changes a by 0.39%, b by 0.21% and c by 0.40%. The integral of the spin density's size, which is 0.13 μB per atom, changes by −0.50% when squeezed and by +0.63% when stretched, so d ln m/d ln V is 0.28. The net moment changes by −0.001 and 0.000 μB per formula unit.", "Its elastic constants didn't settle whether the structure is mechanically stable, and these results are for it with its symmetry kept.", "The remaining notes are on the crystal's structure and ground state.", "The magnetic order is undecided, since the lowest states are too close to rank with confidence.", "The ground state's Fermi level lies about 0.5 eV below a gap of about 1.9 eV, with 4 holes between them for every 44 atoms. The crystal's carriers and moments are those of holes in its anions' p bands. A functional without exact exchange spreads such holes too far, and so can a hybrid on the same symmetric structure. A real crystal would probably trap them, on single anions or in bonds between two, and not be a magnetic metal."]}, "run_times": {"this_property": ["r²SCAN relaxation in a fixed cell, 8 runs (44 atoms, 144 k-points, spin-polarised): from 3.8 min (4 steps) to 6.7 min (8 steps) on 16 vCPUs (Intel Xeon), summing to 41 min."]}}